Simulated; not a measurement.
{"formula": "Li4Sn3Se8", "space_group": "R-3m", "property": "refractive index and optical absorption", "method": {"name": "r²SCAN by independent particles, moved to HSE06's gap, without excitons, local fields, phonons or spin–orbit coupling", "program": "dft", "known_error": "In our tests on 54 crystals with direct gaps over 1.2 eV, it missed the refractive index measured below the gap by 3% on average, while Abbe numbers were about a quarter too high, and absorption near the edge was often only half the measured."}, "notes": ["The onsets share the error of HSE06's gap. In our tests on 150 semiconductors to which it gave 1 to 4 eV, HSE06 missed the measured gap by 0.3 eV on average, and was up to about 1 eV too narrow in ionic ones."], "caution": "Some of these results are doubtful; see the notes after them.", "values": {"refractive_index_at_long_wavelengths": 2.69, "electronic_permittivity": 7.25, "refractive_index_at_589_nm": 2.95, "refractive_index_at_589_nm_by_polarisation": {"across c": 3.01, "along c": 2.83}, "birefringence_at_long_wavelengths": 0.188, "birefringence_at_589_nm": 0.186, "abbe_number": null, "onset_of_direct_absorption_at_1_per_μm_eV": 1.49, "onset_above_band_gap_eV": 0.39, "onset_of_direct_absorption_at_10_per_μm_eV": 2.44, "direct_absorption_at_589_nm_per_μm": 7.1, "efficiency_of_an_ideal_solar_cell_0.5_μm_thick_by_direct_absorption_percent": 23.3}, "structure": {"cell": {"a": 7.771, "c": 20.272}, "sites": [["Li", "3a", 0, 0, 0], ["Li", "3b", 0, 0, 0.5], ["Li", "6c", 0, 0, 0.3683], ["Sn", "9d", 0.5, 0, 0.5], ["Se", "6c", 0, 0, 0.2432], ["Se", "18h", 0.1602, 0.8398, 0.0897]], "relaxed_in": "r²SCAN", "starting_structure": "a calculated one from the Alexandria database"}, "ground_state": {"method": "r²SCAN", "program": "dft", "energy_above_hull_meV_per_atom": 36, "magnetic_order": "none"}, "notes_on_the_results": {"notes": ["Every transition is moved up by 0.46 eV, which makes the least direct gap 1.20 eV, as in HSE06. The band gap in HSE06 is 1.10 eV, and without phonons nothing is absorbed between the two.", "The transition across r²SCAN's least direct gap, at Γ, is forbidden or nearly so: its Kane energy 2|p|²/m is under 0.01 eV. The first transition at that point whose mean Kane energy is 1 eV or more lies 0.41 eV higher.", "Some polarisation reaches 1 per μm at 1.43 eV, and at 1.76 eV all of them do, a spread of 0.33 eV. By axis, it is first reached at 1.43 eV across c and 1.76 eV along c.", "Up to 8 eV, the mean ε₂, smoothed by 0.1 eV, has a peak of 12 at 6.1 eV.", "Light of 589 nm lies above the direct gap, so the index there is the real part of a complex one, which we haven't tested and which can change fast with the wavelength. The mean index doesn't rise from 656 nm to 486, where it is 2.98 and 2.91, so it has no Abbe number.", "Sunlight (AM1.5G) offers 44.2 mA/cm² above the band gap of 1.10 eV, of which a film 500 nm thick on a mirror, with no reflection at its front, absorbs 31.6 by direct transitions. With only the radiative loss of a perfect absorber with that gap, a film's efficiency would be 23.3%.", "Spin–orbit coupling, which is left out, narrows the least direct gap by 0.09 eV, and may move the onsets by as much.", "The remaining notes are on the crystal's structure and ground state.", "At its size, the gap in r²SCAN is typically 20 to 40% too narrow, by our tests, and can be under half the real one."]}, "run_times": {"this_property": ["HSE06 single point with band energies, 2 runs (15 atoms, 50 k-points): 30 s (bands at 3 k-points) and 36 s (bands at 1 k-point) on 16 vCPUs.", "r²SCAN single point with independent-particle optics (15 atoms, 98 k-points, 157 bands, k·p interpolation between the k-points): 1.8 min on 4 vCPUs (Intel Xeon).", "r²SCAN single point with independent-particle optics (15 atoms, 98 k-points, 1 k-point for the optics, 23 empty bands): 31 s on 4 vCPUs (Intel Xeon).", "Together these used 27 vCPU-minutes."]}}